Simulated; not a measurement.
{"formula": "CaLa5In4", "space_group": "P4/mmm", "property": "plasma frequency and Fermi velocity", "method": {"name": "r²SCAN", "program": "The DFT code and BoltzTraP2 26.3.1", "known_error": "In our tests on 28 metals, its plasma frequencies missed the measured ones by 13% in the median and were mostly too high, most of all in the magnets Fe and FeSn, at 1.7 and 2.6 times the measured."}, "notes": ["BoltzTraP2 interpolated the bands from 1071 irreducible k-points. The sums over the Fermi surface are at 300 K, without spin–orbit coupling. The plasma frequency is Drude's, unscreened. All electrons are taken to have one mean free path λ, which isn't calculated. Correlations that make electrons heavier are left out.", "These are the figures of the magnetic order that is given, and can change much with that order.", "The remaining notes are on the crystal's structure and ground state.", "r²SCAN can give a metal moments that are too large, or that the real one lacks, and can choose the wrong order."], "structure": {"cell": {"a": 3.992, "c": 20.632}, "sites": [["Ca", "1a", 0, 0, 0], ["La", "1d", 0.5, 0.5, 0.5], ["La", "2h", 0.5, 0.5, 0.123], ["La", "2h", 0.5, 0.5, 0.3106], ["In", "2g", 0, 0, 0.2131], ["In", "2g", 0, 0, 0.4054]], "relaxed_in": "r²SCAN", "starting_structure": "a calculated one from the Alexandria database"}, "values": {"plasma_frequency_eV": 2.14, "rms_fermi_velocity_1e5_m_per_s": 2.65, "resistivity_times_mean_free_path_1e-16_ohm_m2": 33.1, "lowest_plasma_frequency_eV": 0.96, "highest_plasma_frequency_eV": 2.53, "resistivity_times_mean_free_path_along_best_axis_1e-16_ohm_m2": 24.0, "resistivity_times_mean_free_path_along_worst_axis_1e-16_ohm_m2": 136}, "ground_state": {"method": "r²SCAN", "program": "dft", "energy_above_hull_meV_per_atom": 94, "magnetic_order": "antiferromagnetic"}, "notes_on_the_results": {"notes": ["The plasma frequency is 2.53 eV in the ab plane and 0.96 along c, with a root mean square of 2.14. On their own k-mesh, these sums have 0.82 states per eV and atom at the Fermi level.", "The resistivity times λ is 24.0 × 10⁻¹⁶ Ω m² in the ab plane and 136 along c, with a harmonic mean of 33.1."]}, "run_times": {"this_property": ["r²SCAN single point with band energies, 10 runs (10 atoms, 324 k-points, spin-polarised): from 46 s (bands at 40 k-points) to 2.2 min (bands at 536 k-points) on 16 vCPUs (AMD EPYC), summing to 15 min.", "BoltzTraP2, band interpolation and Boltzmann transport, 5 runs (10 atoms, 20 bands): from 3 s (40 irreducible k-points) to 17 s (1,071 irreducible k-points) on 4 vCPUs (AMD EPYC), summing to 36 s.", "Together these used 3.9 vCPU-hours."]}}